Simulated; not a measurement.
{"step": "HCOOH* → COOH* + H*", "covered_by": "F*, 12 in the cell, or 10.8 a nm²", "face": "Mo(321)", "about": "Part of a network of reactions for the thermal atomic layer deposition of Mo on itself. The slab was cut from the crystal at rev-vdW-DF2's lattice (a = 3.149 Å), and is 8.2 Å thick, with its lowest 45% of atoms held. It has narrow (110) terraces, between close-packed steps. In rev-vdW-DF2's tests of this slab with Cl, CO and an adatom, a finer k-mesh than the energies' moved an energy of adsorption by up to 0.02 eV (0.9%), a wider cell (where the site was the same) by 0.010 eV (0.5%), and more held layers by 0.007 eV (0.4%), where the percentages are of those energies' mean size.", "method": "Plane-wave PAW DFT in our DFT code. rev-vdW-DF2 made the structures and vibrations, from starts that learned potentials proposed, and r²SCAN+rVV10, optB88-vdW and RPBE are single points on those structures. optB88-vdW is close kin to rev-vdW-DF2, so their agreement shows little. RPBE has no dispersion, so it binds large fragments too weakly, to the slab and to each other. A star marks what is adsorbed. Energies are electronic, with no zero-point energy unless they say so. PET-MAD ran with D3 dispersion. The slab is Mo66, with its lowest 30 atoms held, in a cell of 1.11 nm² by 25 Å, with a dipole correction. Its k-mesh is 2×2 shifted for structures and 3×3 for energies, which are extrapolated from a Gaussian smearing of 0.2 eV. Each energy had a search for lower electronic states. rev-vdW-DF2's also tested for a magnet, and the other methods have spin only where it found one. In a bond or a structure the slab's atoms are marked (s) and the layer's (l), and z is from the slab's highest atom under the layer alone. Atoms count as bonded within 1.22 times the sum of their covalent radii plus 0.1 Å, and hollows of different stacking aren't told apart. Wavenumbers are with the slab held still, so by the reduced mass the stretch of a bond to one of its atoms is too low, by up to about half where that atom is much the lighter. The layer is held still too, so the stretch of a heavy atom's bond to one of its light atoms can be several times too low. The layer's copies are spectators, and whatever the equation names is added to them. Every structure has that same count, which stay whole on the slab but are arranged anew, and its energy is taken against the layer alone, as its own search arranged it, which needn't be the lowest way. What is added can squeeze the spectators into the rest of a small cell, which can cost more than on a wide face at this coverage. Only a metal atom that is added, bare or in a complex, may bond to spectators, and not if one of its ligands is their like. Any other bond to one counts as another species, and so as another step. Whether such a layer would form, or last at a process's temperature, isn't tested here. Each reactant and product is at its lowest found, in a cell of its own with the whole layer.", "the_layer_alone_in_rev-vdW-DF2": {"copies_by_their_bonds": {"F to 2 Mo": 6, "F to 3 Mo": 6}}, "search": "The learned potential PET-MAD began 18 scans and 40 guesses with the bonds half made, tried tops in 80 further arrangements of the spectators, and refined the lowest. DFT tried 3 of its lowest paths, and a lower one may exist. Moves between sites, of the spectators too, are taken to be faster than the step.", "known_errors": ["Against 15 barriers of small molecules on Ru, Rh, Ir and NiAl, derived from measurements (three are those of functionals that match molecular beams, one of them RPBE), the mean absolute error was 0.41 eV (46% of the mean size) in rev-vdW-DF2, 0.50 (55%) in r²SCAN+rVV10, 0.35 (39%) in optB88-vdW and 0.16 (18%) in RPBE. On average rev-vdW-DF2 put the 7 from the gas 0.56 eV (77%) too low, the 5 splittings on the surface 0.29 eV (31%) too low and the 3 recombinations 0.28 eV (22%) too high. In rev-vdW-DF2, 29 differences between them of over 0.2 eV (0.87 on average) were 58% off, and 86% had the right sign. So rev-vdW-DF2 missed our pass mark (0.2 eV and 25%, with differences under 50% off and 85% right in sign). RPBE met it. Trends between faces are barely tested. No measured case had a halogen, a precursor or a large ligand, or was on Mo or a silicide.", "That check is of clean faces. Among spectators only two values were checked, water's binding among O on Ru and CO's barrier to burning among O on Rh (with 0.44 of a layer, against the measured 0.5), and the mean absolute error was 0.18 eV (20% of the mean size) in rev-vdW-DF2, 0.33 (37%) in r²SCAN+rVV10, 0.18 (21%) in optB88-vdW and 0.27 (30%) in RPBE. These are too few for a pass.", "A lower arrangement may exist. A fragment that is no step's reactant has seldom had such a start.", "Of 161 random states and tops on covered faces, a search twice as long from another seed found one lower by over 0.1 eV for 29 (18%), by 1.12 eV at most, and only a higher one for 25. It found one for 1 of the 2 that had none.", "In 14 random cases with no spin in the narrower cells, VASP's r²SCAN+rVV10 gave the saddles' heights over their two ends within 0.008 eV of this program's on average (1.0% of their mean size), and 0.04 eV at worst."], "outcome": "The top is a saddle that was converged on DFT's forces, with a negative curvature along its mode. DFT relaxations from its two sides gave the structures before and after it. Those could stop at 0.05 eV/Å, so either may be a shelf and no true minimum.", "top_above_the_reactants_eV": {"covered": {"rev-vdW-DF2": 0.64, "r²SCAN+rVV10": 0.59, "optB88-vdW": 0.78, "RPBE": 0.91, "range": "0.32 eV, 44% of their mean size (0.19 eV without RPBE)"}, "clean": {"rev-vdW-DF2": 0.31, "r²SCAN+rVV10": 0.3, "optB88-vdW": 0.37, "RPBE": 0.45}}, "top_above_the_free_molecule_eV": {"covered": {"rev-vdW-DF2": 0.01, "r²SCAN+rVV10": -0.24, "optB88-vdW": 0.05, "RPBE": 1.12, "range": "1.36 eV, 383% of their mean size (0.29 eV without RPBE)", "signs": "differ"}, "clean": {"rev-vdW-DF2": -1.45, "r²SCAN+rVV10": -1.75, "optB88-vdW": -1.39, "RPBE": -0.62}}, "top_above_the_products_eV": {"covered": {"rev-vdW-DF2": 0.7, "r²SCAN+rVV10": 0.68, "optB88-vdW": 0.67, "RPBE": 0.63, "range": "0.07 eV, 10% of their mean size (0.03 eV without RPBE)"}, "clean": {"rev-vdW-DF2": 0.91, "r²SCAN+rVV10": 0.98, "optB88-vdW": 0.95, "RPBE": 0.98}}, "reaction_energy_eV": {"covered": {"rev-vdW-DF2": -0.05, "r²SCAN+rVV10": -0.09, "optB88-vdW": 0.11, "RPBE": 0.28, "range": "0.37 eV, 279% of their mean size (0.20 eV without RPBE)", "signs": "differ"}, "clean": {"rev-vdW-DF2": -0.6, "r²SCAN+rVV10": -0.69, "optB88-vdW": -0.58, "RPBE": -0.54}}, "rise_of_the_top_from_the_clean_face_eV": {"rev-vdW-DF2": 1.46, "r²SCAN+rVV10": 1.51, "optB88-vdW": 1.45, "RPBE": 1.74, "range": "0.29 eV, 19% of their mean size (0.06 eV without RPBE)", "signs": "agree"}, "rates": {"about": "By transition-state theory, at kT/h over the highest in free energy of the top and the two sides, with no tunnelling, diffusion or count of equivalent paths. Where two fragments meet, a constant is per site, and is to be multiplied by both coverages. The adsorbate's atoms vibrate harmonically on a rigid slab, with imaginary modes and those under 50 cm⁻¹ raised to that, which understates the entropy of what is loosely bound. They leave out the layer's own vibrations and the entropy of its arrangements.", "°C": [200, 300, 400], "forward": {"rev-vdW-DF2_zero_point_change_to_the_top_eV": -0.14, "rev-vdW-DF2_prefactor_over_the_top_at_300_°C_per_s": "7.4e+11", "log10_rate_constant_per_s": {"rev-vdW-DF2": [6.4, 7.4, 8.1], "r²SCAN+rVV10": [7.0, 7.9, 8.5], "optB88-vdW": [5.0, 6.2, 7.1], "RPBE": [3.6, 5.1, 6.1], "range": [3.4, 2.8, 2.4], "range_without_RPBE": [2.0, 1.7, 1.4]}}, "backward": {"rev-vdW-DF2_zero_point_change_to_the_top_eV": 0.0, "rev-vdW-DF2_prefactor_over_the_top_at_300_°C_per_s": "5.2e+12", "log10_rate_constant_per_s": {"rev-vdW-DF2": [5.3, 6.6, 7.6], "r²SCAN+rVV10": [5.5, 6.8, 7.7], "optB88-vdW": [5.6, 6.9, 7.8], "RPBE": [6.0, 7.2, 8.1], "range": [0.7, 0.6, 0.5], "range_without_RPBE": [0.3, 0.3, 0.2]}}, "from_the_gas": {"about": "Of an ideal gas that is trapped at every collision, and then either leaves or takes this step, on 15 sites a nm². It assumes a free way to where the path begins, which may be a ready hole in the layer, so the real chance may be orders of magnitude lower.", "collisions_per_site_and_s_at_10_Pa": [12000.0, 11000.0, 10000.0], "log10_chance_per_collision_if_the_way_in_is_free": {"rev-vdW-DF2": [-4.7, -4.7, -4.7], "r²SCAN+rVV10": [-2.1, -2.5, -2.8], "optB88-vdW": [-5.2, -5.1, -5.0], "RPBE": [-16.6, -14.5, -13.0], "range": [14.5, 12.0, 10.2], "range_without_RPBE": [3.1, 2.6, 2.2]}}}, "in_rev-vdW-DF2": {"apart": {"HCOOH*": "O to 2 Mo", "H*": "H to 3 Mo", "COOH*": "O to 2 Mo; C to 2 Mo"}, "along_the_path": {"before": {"eV_against_the_top_on_the_structures_mesh": -0.12, "parting_C2–H3_Å": 1.11, "bonded": "O to 2 Mo; C to 1 Mo"}, "top": {"eV_against_the_top_on_the_structures_mesh": 0.0, "parting_C2–H3_Å": 1.34, "bonded": "O to 2 Mo; C to 2 Mo; H to 1 Mo"}, "after": {"eV_against_the_top_on_the_structures_mesh": -0.24, "parting_C2–H3_Å": 2.06, "bonded": "O to 1 Mo; C to 2 Mo; H to 2 Mo"}}, "at_the_top": {"bonds_to_the_slab_Å": {"O1–Mo(s)": [2.17, 2.42], "C2–Mo(s)": [2.21, 2.53], "H3–Mo(s)": [1.84]}, "own_bonds_Å": {"O1–C2": 1.31, "C2–H3": 1.34, "C2–O4": 1.34, "O4–H5": 0.98}, "bader_charge_e": -0.57, "bader_charges_e": {"O1": -1.07, "C2": 1.03, "H3": -0.07, "O4": -1.06, "H5": 0.6}, "work_function_eV": {"the_layer_alone": 5.55, "with_it": 5.79}, "wavenumbers_cm-1": "124i 127 189 261 304 405 603 640 807 1010 1097 1194 1327 1573 3506", "to_the_nearest_spectators_Å": ["H5–F(l) 2.19", "H5–F(l) 2.37", "H3–F(l) 2.48"], "structure_Å": "O1 0.00 0.00 1.29; C2 -1.28 0.18 1.08; H3 -1.50 1.50 1.00; O4 -2.07 -0.36 2.02; H5 -3.02 -0.18 1.82; Mo(s) 0.24 -0.58 -0.79; Mo(s) 1.17 1.67 -0.01; Mo(s) -1.75 1.24 -0.80; F(l) -5.12 -0.59 1.37; F(l) -3.78 1.39 0.22; F(l) 0.47 2.94 1.48"}}, "notes": ["In RPBE the reactant lies above the free molecule at this structure, so barriers and rates from that state mean little there."], "doubts": ["The barrier to getting through the layer from the gas has no estimate here, and may be what limits this step."], "run_times": ["a search for a fragment's layers with the learned potential PET-MAD (92 atoms): 2,393 s on 16 vCPUs (AMD EPYC).", "anneals by molecular dynamics, and relaxations with a learned potential, and not DFT (78 atoms): 131 s on one shared H100.", "relaxations with a learned potential, and not DFT (78 atoms): 2 s on one shared H100.", "rev-vdW-DF2 relaxation of a slab in our DFT code, 4 runs (78 atoms): 88 to 220 s each on 16 vCPUs (AMD EPYC).", "rev-vdW-DF2 single point on a slab in our DFT code, with a search for lower electronic states, 3 runs (78 to 83 atoms): 23 to 538 s each on 16 vCPUs (AMD EPYC).", "a search for a fragment's poses with the learned potential PET-MAD (71 atoms): 361 s on 16 vCPUs (Intel Xeon).", "a search for a step's saddles with the learned potential PET-MAD, 2 runs (71 to 83 atoms): 384 to 1,747 s each on 16 vCPUs (AMD EPYC, Intel Xeon).", "a search for a fragment's poses among spectators with the learned potential PET-MAD (83 atoms): 294 s on 16 vCPUs (AMD EPYC).", "rev-vdW-DF2 search for a saddle and its ends in our DFT code, with the learned potential PET-MAD choosing the steps (83 atoms): 1,403 s on 16 vCPUs (Intel Xeon).", "r²SCAN+rVV10 single point on a slab in our DFT code, with a search for lower electronic states, 2 runs (78 to 83 atoms): 180 to 198 s each on 16 vCPUs (AMD EPYC).", "optB88-vdW single point on a slab in our DFT code, with a search for lower electronic states, 2 runs (78 to 83 atoms): 61 to 85 s each on 16 vCPUs (AMD EPYC).", "RPBE single point on a slab in our DFT code, with a search for lower electronic states, 2 runs (78 to 83 atoms): 56 to 83 s each on 16 vCPUs (AMD EPYC, Intel Xeon).", "rev-vdW-DF2 force constants of an adsorbate by finite differences in our DFT code (83 atoms): 678 s on 16 vCPUs (Intel Xeon)."]}